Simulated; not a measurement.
{"formula": "MgZn7Se8", "space_group": "F-43m", "property": "a dopant's or impurity's charge states, levels and formation energy", "of": {"defect": "interstitial K"}, "series": ["Guests between the atoms in MgZn7Se8 (F-43m)", "K between the atoms in different crystals"], "results": {"r²SCAN": {"method": {"name": "r²SCAN supercell at one k-point, searched from several starting structures in PBEsol, corrected for its size, and set against HSE06's band edges, with the energies of the states that are stable or nearly so from a larger supercell of 128 atoms", "program": "VASP 6.6.1 for the supercells and the alignment of the band edges, and our DFT code for the host's permittivities, gap in HSE06 and competing phases, with our own scripts for the search, the relaxations and the size correction", "known_error": "As it's run here, against 10 measured levels of interstitials (all in Si or Ge), this method was 0.08 eV off on average, or 7% of the gap (18% at worst), where guessing mid-gap is 27% off. Any that it didn't find in the gap (2) count as at its edge. That passed our mark. The tests of the method as it's run here weren't blind: the calculation, and our rules for which values count, were refined after results on those cases had been seen, though nothing was fitted to them. Formation energies were checked only for 8 interstitial 3d metals in Si, and were 0.43 eV (16%) from measured ones on average, and mostly too low.", "formation_energies": "They are VASP's, all raised by 0.03 eV, which is our DFT code's difference from it on single points at a charge of +1, each with its own elements. That is because VASP's PAW files here are lighter."}, "values": {"host_band_gap_in_HSE06_eV": 2.5, "stable_charges": [1, 0], "transition_levels": [{"charges": "+1/0", "rests_on": "a hydrogen-like model with r²SCAN's band mass", "above_valence_band_eV": 2.47, "below_conduction_band_eV": 0.02, "kind": "shallow donor"}], "formation_energy_with_fermi_level_at_valence_band_top_eV": {"+1": 1.23, "0": 3.7}, "formation_energy_with_fermi_level_in_mid_gap_eV": 2.47, "growth_for_these_energies": {"favours_the_defect": "most", "chemical_potentials_from_elements_at_0_K_eV": {"K": -1.4}, "in_equilibrium_with": ["the phases into which the crystal would decompose, in its place", "solid KZn₁₃ from the Materials Project", "solid ZnSe from the Materials Project", "solid K₂Zn₃Se₄ from the Materials Project"]}}, "bader_charges": {"method": "Bader's partition of r²SCAN's density in our DFT code, on VASP's structures and spins, in units of e. They are usually much smaller than formal charges.", "by_the_cell's_charge": {"+1": {"guest": 0.67, "nearest_neighbours": [{"element": "Zn", "count": 4, "mean_charge": 0.81, "in_the_perfect_crystal": 0.84}, {"element": "Se", "count": 6, "mean_charge": -0.97, "in_the_perfect_crystal": -0.94}]}}}, "second_code": {"method": "Our DFT code repeated the stable states in r²SCAN as single points on VASP's structures and spins, with its own PAW files and its own energies of the elements. It then searched each for a lower electronic state, with the spin free and the atoms held. The structures, the band edges, any change in a larger supercell and any hydrogen-like estimate are taken from the first calculation, so those aren't checked.", "formation_energy_from_the_elements_in_mid_gap": {"VASP_eV": 1.04, "dft_eV": 1.07, "difference_as_percent": 3.1}, "search_by_charge": {"+1": "It found no state more than 0.05 eV lower."}}}, "HSE06": {"method": {"name": "HSE06 supercell at one k-point, with the atoms relaxed from where r²SCAN left them after a search in PBEsol, and corrected for its size, with r²SCAN's changes of energy in a larger supercell of 128 atoms", "program": "Our DFT code, after the semilocal runs in VASP 6.6.1, with our own scripts for the search, the relaxations and the size correction", "known_error": "As it's run here, against 9 measured levels of interstitials (all in Si or Ge), this method was 0.13 eV off on average, or 12% of the gap (28% at worst), where guessing mid-gap is 26% off. Any that it didn't find in the gap (2) count as at its edge. That missed our pass mark, since it lacked over a fifth of the levels. It gave no value for 1 more. The tests of the method as it's run here weren't blind: the calculation, and our rules for which values count, were refined after results on those cases had been seen, though nothing was fitted to them."}, "values": {"host_band_gap_eV": 2.5, "stable_charges": [1, 0], "transition_levels": [{"charges": "+1/0", "rests_on": "a hydrogen-like model with r²SCAN's band mass", "above_valence_band_eV": 2.47, "below_conduction_band_eV": 0.02, "kind": "shallow donor"}]}}, "DD-RSH-CAM": {"method": {"name": "DD-RSH-CAM supercell at one k-point, with the atoms relaxed from where r²SCAN left them after a search in PBEsol, and corrected for its size, with r²SCAN's changes of energy in a larger supercell of 128 atoms", "program": "Our DFT code, after the semilocal runs in VASP 6.6.1, with our own scripts for the search, the relaxations and the size correction", "known_error": "As it's run here, against 9 measured levels of interstitials (all in Si or Ge), this method was 0.23 eV off on average, or 20% of the gap (54% at worst), and mostly too high, where guessing mid-gap is 26% off. Any that it didn't find in the gap (2) count as at its edge. That missed our pass mark, since it lacked over a fifth of the levels. It gave no value for 1 more. The tests of the method as it's run here weren't blind: the calculation, and our rules for which values count, were refined after results on those cases had been seen, though nothing was fitted to them."}, "values": {"host_band_gap_eV": 3.2, "stable_charges": [1, 0], "transition_levels": [{"charges": "+1/0", "rests_on": "a hydrogen-like model with r²SCAN's band mass", "above_valence_band_eV": 3.18, "below_conduction_band_eV": 0.02, "kind": "shallow donor"}]}}}, "agreement": "The functionals r²SCAN, HSE06 and DD-RSH-CAM agree that this defect can turn positive (a donor level), and that it is stable at a charge of +1 and 0. A level counts here however deep it is, and needn't dope the crystal. The one level that can be compared is (+1/0): r²SCAN, HSE06 and DD-RSH-CAM make it shallow by the same hydrogen-like model, and differ by under 1% of the gap. These results aren't independent: the hybrids start from r²SCAN's structures and spins, or from each other's, and try no other charge, and r²SCAN takes HSE06's band edges.", "formation_energy_from_the_elements_in_mid_gap": {"about": "The guest comes from its element at 0 K, and any atom that it replaces returns to its own, so no compound limits their chemical potentials. The Fermi level is in the middle of HSE06's gap, and each method has its own lowest charge there. The elements have r²SCAN's structures and magnetic orders in each method, but for weak moments and moves worth under 0.05 eV, and any change that r²SCAN found in a larger supercell is added in each. Unless it's noted otherwise, the r²SCAN and rev-vdW-DF2 values are VASP's, shifted by our DFT code's difference from it on single points in r²SCAN. The HSE06 value comes from the same code and supercells as its levels, with no dispersion forces. The rev-vdW-DF2 value comes from single points in VASP on r²SCAN's structures and spins, at each charge within 0.5 eV of the lowest in r²SCAN. HSE06's and rev-vdW-DF2's formation energies haven't been checked against measurements.", "r²SCAN": {"program": "VASP, shifted towards our DFT code", "charge": 1, "energy_eV": 1.07}, "HSE06": {"program": "our DFT code", "charge": 1, "energy_eV": 1.34, "by_charge_with_fermi_level_at_valence_band_top_eV": {"+1": 0.09}}, "rev-vdW-DF2": {"program": "VASP, shifted towards our DFT code", "charge": 1, "energy_eV": 1.05}, "agreement": {"on_the_sign": "they agree", "spread_eV": 0.29, "spread_as_percent_of_the_mean_size": 25}}, "explaining_quantities": {"about": "These are for the first supercell, and the charges that came out stable, except those whose energy is only an estimate. Each functional relaxes from the last one's structure, and stops once it's predicted to gain under 8 meV more (16 in r²SCAN, after its first step), so distances may be a few hundredths of an Å off its own minimum, or still the last one's. One k-point can split bonds that should be equal, by as much as 6% for a soft centre in a narrow gap, and so a splitting of that size doesn't show a real distortion. A guest's move off its site may be false too. Orbitals are Kohn–Sham ones at the supercell's one k-point, which misses the band edges, and count from that functional's own valence-band top with no correction for the cell's charge, so they aren't transition levels. The nearest atoms needn't all be bonded.", "host_band_edges_on_r²SCAN's_structure_with_the_mean_potentials_aligned": {"r²SCAN": {"valence_band_top_eV": 0.0, "conduction_band_bottom_eV": 1.95}, "HSE06": {"valence_band_top_eV": -0.34, "conduction_band_bottom_eV": 2.16}}, "host_static_permittivity_in_r²SCAN_principal_values": [9.2, 9.2, 9.2], "r²SCAN": {"moments_and_shares": "within VASP's atomic spheres", "by_charge": {"+1": {"no_atom_moved_in_this_functional": true, "nearest_atoms_Å": {"Zn": [2.75, 2.77, 2.77, 2.77], "Se": [2.91, 2.92, 2.92, 2.92, 2.92, 2.92]}, "largest_move_of_a_host_atom_Å": 0.32, "the_cell's_moment_μB": 0, "highest_filled_orbital": {"eV": -0.16, "percent_on_the_guest": 0}, "lowest_empty_orbital": {"eV": 2.67, "percent_on_the_guest": 1}}}}, "HSE06": {"moments_and_shares": "Hirshfeld's and Voronoi's, in our DFT code", "by_charge": {"+1": {"nearest_atoms_Å": {"Zn": [2.76, 2.78, 2.78, 2.78], "Se": [2.9, 2.9, 2.91, 2.91, 2.91, 2.91]}, "largest_move_of_a_host_atom_Å": 0.32, "the_cell's_moment_μB": 0, "highest_filled_orbital": {"eV": -0.18, "percent_on_the_guest": 0}, "lowest_empty_orbital": {"eV": 3.25, "percent_on_the_guest": 0}}}}, "DD-RSH-CAM": {"moments_and_shares": "Hirshfeld's and Voronoi's, in our DFT code", "by_charge": {"+1": {"nearest_atoms_Å": {"Zn": [2.75, 2.77, 2.77, 2.77], "Se": [2.91, 2.91, 2.91, 2.91, 2.91, 2.91]}, "largest_move_of_a_host_atom_Å": 0.31, "the_cell's_moment_μB": 0, "highest_filled_orbital": {"eV": -0.18, "percent_on_the_guest": 0}, "lowest_empty_orbital": {"eV": 3.94, "percent_on_the_guest": 0}}}}}, "structure": {"host": {"relaxed_in": "r²SCAN", "relaxed_by": "our DFT code", "cell": {"a": 11.404}, "sites": [["Mg", "4a", 0, 0, 0], ["Zn", "4b", 0.5, 0.5, 0.5], ["Zn", "24g", 0.0001, 0.25, 0.25], ["Se", "16e", 0.128, 0.128, 0.128], ["Se", "16e", 0.6251, 0.6251, 0.6251]], "starting_structure": "an ordered model of a disordered alloy, made by putting other elements into a structure from the Materials Project or the Crystallography Open Database and relaxing it with the learned potential PET-OMat"}, "defect_in_r²SCAN": {"supercell_vectors_Å": [[0.0, 11.404, 0.0], [-11.404, 0.0, 0.0], [0.0, 0.0, 11.404]], "the_16_nearest_atoms_from_the_guest_by_charge_Å": {"+1": [["Zn", 1.57, 1.59, 1.6], ["Zn", 1.56, -1.61, -1.62], ["Zn", -1.63, 1.55, -1.62], ["Zn", -1.62, -1.64, 1.55], ["Se", -0.02, -0.02, 2.91], ["Se", -2.92, -0.06, -0.07], ["Se", -0.06, -2.92, -0.07], ["Se", 2.92, -0.02, -0.02], ["Se", -0.02, 2.92, -0.02], ["Se", -0.05, -0.06, -2.92], ["Zn", 1.43, 4.28, -1.47], ["Zn", 1.43, -1.46, 4.29], ["Zn", -1.47, 1.43, 4.29], ["Zn", 4.28, 1.43, -1.47], ["Zn", 4.29, -1.46, 1.43], ["Zn", -1.46, 4.29, 1.43]]}}}, "notes": {"on all the methods": ["Charges from +1 to −1 were calculated, in a supercell of 64 atoms whose images lie 11.4 Å apart. There, at one mean-value k-point, away from Γ, VASP relaxed 46 defect structures with PBEsol, and then, with r²SCAN, the best at each charge that the defect held. A relaxation stops, often at its first step in the second functional, once it is predicted to gain under 4 meV more in the first or 8 meV in the second (16 after its first step), and that gain is counted. One that runs out of steps may have up to 50 meV left. The size correction (after Kumagai and Oba) uses a static permittivity of 9.2. Of the structures in PBEsol, 24 began from random places, at a charge of +1. An earlier best structure at each such charge was also relaxed further in PBEsol, towards a tolerance of 0.2 meV. Where PBEsol left other forms near the best there, the lowest few were relaxed in r²SCAN too. That stage found no clearly lower state that is counted.", "Only its likeliest places and some random ones were calculated, so a lower one may have been missed.", "A guest that takes a host atom's site, and leaves that atom between the others, can count as this defect too, but the search often misses such forms. The values aren't compared with those of the two as separate defects, which may cost less.", "Only the nearest neighbours are listed, so longer bonds may be left out.", "Every value leaves out spin–orbit coupling, which in r²SCAN narrows the host's gap by 0.12 eV (6%).", "The host was relaxed with its symmetry kept. On a coarser k-mesh that both codes took, VASP's gap with the supercell's PAW files differs from our DFT code's in HSE06 by −0.019 eV (−0.7%), and in DD-RSH-CAM by −0.023 eV (−0.7%).", "DD-RSH-CAM's share of exact exchange comes from the electronic permittivity in r²SCAN, and wasn't made self-consistent. Fitted to the screening in the random-phase approximation on r²SCAN's bands, its inverse range is 1.22 Å⁻¹.", "The search can still miss a lower structure. In 91 settled defects of a random sample, twelve further random starting structures at each charge that they held lowered the least energy at some Fermi level by over 0.1 eV in 11, in r²SCAN's first supercell. The median of those falls was 0.4 eV (17% of the gap), and the largest 1.9 eV. Counting unstable charges too, 27 of 424 states fell by over 0.1 eV. This record's search had one more round than was tested there, and how often that still misses a structure wasn't measured.", "To scale any error here, 0.1 eV is 4% of this crystal's gap in HSE06. The tests and other runs of ours that the methods' notes cite mostly used earlier builds of the programs."], "on r²SCAN": ["Aligned by the mean electrostatic potential, HSE06's valence-band top lies 0.34 eV below r²SCAN's, and its conduction-band bottom 0.20 eV above r²SCAN's, whose gap is 1.95 eV with the supercell's settings. Unless it is said below, a deep level stays put while those edges move, so its depth changes by that edge's shift.", "With r²SCAN, VASP also relaxed the states that are stable or nearly so in a larger supercell, of 128 atoms whose images lie 16.1 Å apart, and corrected them likewise. That changed their energies by +0.03 eV at +1. The results include those changes, while the structures are the first cell's. Any other charge takes the change of the nearest one that was repeated. Counting from the valence-band top, the first cell alone gave (+1/0) shallow, about 0.023 eV from the conduction-band bottom by a hydrogen-like model.", "The level (+1/0) is shallow: no deeper state of its electron was found by a search that began in PBEsol, and a hydrogen-like model with a calculated band mass of 0.14 free-electron masses binds it by roughly 0.023 eV.", "At a charge of +1, it has 4 Zn at 2.77 Å and 6 Se at 2.92 Å.", "These energies put the crystal 8 meV per atom above its competing phases of other formulas, which is within the functional's error, so it is taken as level with them, which narrows the chemical potentials' range or fixes them. From its element at 0 K, whatever else that would form, it costs 1.40 eV less.", "HSE06 often makes so wide a gap too narrow, by a few tenths of an eV or, in the widest, by over 2 eV, so levels may lie further from one edge or both than is given, and one just inside the true gap may be missed. The edges' error also passes into the formation energies of charged states, and of those with a shallow or localised carrier.", "The chemical potentials rest on energies at 0 K in r²SCAN, by our DFT code, of the elements, the host and any competing phases, each relaxed within its symmetry and searched for lower magnetic states in small cells. Those phases were picked from lists of known and predicted crystals by earlier calculations and learned potentials' estimates, so one may have been missed. Unmeasured cells that seem to be only the host with a little of the guest weren't counted.", "The potentials depend on a compound of which our lists have no measured structure. If it isn't really so stable, the defect would usually cost less."], "on HSE06": ["Our DFT code then relaxed the perfect cell and two of the defect's structures in HSE06, on the same lattice. The perfect cell's atoms hardly moved. The valence-band top and the gap of 2.50 eV are HSE06's by our DFT code for the crystal's own cell, whose atoms were relaxed likewise, but on a k-mesh and with its symmetry kept. That hardly changed the gap.", "At each structure's end our DFT code searched for a lower electronic state, with the net spin free. The atoms were held in that search, so it can miss a state that is lower only once they have moved. For the states that count it found none more than 0.03 eV lower.", "With r²SCAN, VASP also relaxed the states that are stable or nearly so in a larger supercell, of 128 atoms whose images lie 16.1 Å apart, and corrected them likewise. That changed their energies by +0.03 eV at +1. HSE06 wasn't run in that cell, and its energies at those charges are given the same changes. Any other charge takes the change of the nearest one that was repeated.", "As the Fermi level rises through the gap, the defect's charge goes from +1 to 0. (+1/0) is shallow: no deeper state of its electron was found, and a hydrogen-like model with a calculated band mass of 0.14 free-electron masses binds it by roughly 0.023 eV. No negative state was found to be stable in the gap.", "Counting from the valence-band top, the study from r²SCAN's energies, in the same gap, has (+1/0) shallow, about 0.023 eV from the conduction-band bottom by a hydrogen-like model.", "At a charge of +1, it has 4 Zn at 2.77 Å and 6 Se at 2.91 Å.", "In HSE06 some of the charge is in a band at a charge of 0, so that state is left out.", "The defect's own relaxation in HSE06 gained 0.00 eV at +1.", "These further numbers aren't settled. A state at a charge of 0 isn't counted, since some of the charge is in a band. If it is counted, then by HSE06's own states, at +1 and 0, (+1/0) lies 0.52 eV inside the conduction band. The energy of so spread an electron depends on the cell. At its one k-point, the perfect crystal's lowest empty level lies 0.86 eV above the conduction-band bottom, and the electron gains up to 0.09 eV by exchange with itself.", "A shallow level's depth isn't the hybrid's own, since the model takes the mass and permittivity that the study in r²SCAN used. HSE06 often makes so wide a gap too narrow, by a few tenths of an eV or, in the widest, by over 2 eV, so levels may lie further from one edge or both than is given, and one just inside the true gap may be missed."], "on DD-RSH-CAM": ["Our DFT code then relaxed the perfect cell and two of the defect's structures in DD-RSH-CAM, on the same lattice. The perfect cell's atoms moved by up to 0.01 Å, which gained 0.02 eV, and the defect's structures were given the same moves beforehand. The valence-band top and the gap of 3.20 eV are DD-RSH-CAM's by our DFT code for the crystal's own cell, whose atoms were relaxed likewise, but on a k-mesh and with its symmetry kept. That hardly changed the gap. DD-RSH-CAM's share of exact exchange falls from 100% at short range to 16% at long range, which is the inverse of the crystal's electronic permittivity, and is half way between at 0.4 Å.", "At each structure's end our DFT code searched for a lower electronic state, with the net spin free. The atoms were held in that search, so it can miss a state that is lower only once they have moved. For the states that count it found none more than 0.03 eV lower.", "With r²SCAN, VASP also relaxed the states that are stable or nearly so in a larger supercell, of 128 atoms whose images lie 16.1 Å apart, and corrected them likewise. That changed their energies by +0.03 eV at +1. DD-RSH-CAM wasn't run in that cell, and its energies at those charges are given the same changes. Any other charge takes the change of the nearest one that was repeated.", "As the Fermi level rises through the gap, the defect's charge goes from +1 to 0. (+1/0) is shallow: no deeper state of its electron was found, and a hydrogen-like model with a calculated band mass of 0.14 free-electron masses binds it by roughly 0.023 eV. No negative state was found to be stable in the gap.", "Counting from the valence-band top, the study from r²SCAN's energies, in HSE06's gap of 2.5 eV, has (+1/0) shallow, about 0.023 eV from the conduction-band bottom by a hydrogen-like model.", "At a charge of +1, it has 4 Zn at 2.76 Å and 6 Se at 2.91 Å.", "In DD-RSH-CAM some of the charge is in a band at a charge of 0, so that state is left out.", "The defect's own relaxation in DD-RSH-CAM gained 0.01 eV at +1.", "These further numbers aren't settled. A state at a charge of 0 isn't counted, since some of the charge is in a band. If it is counted, then by DD-RSH-CAM's own states, at +1 and 0, (+1/0) lies 0.33 eV inside the conduction band. The energy of so spread an electron depends on the cell. At its one k-point, the perfect crystal's lowest empty level lies 0.85 eV above the conduction-band bottom, and the electron gains up to 0.26 eV by exchange with itself.", "A shallow level's depth isn't the hybrid's own, since the model takes the mass and permittivity that the study in r²SCAN used."]}, "run_times": ["HSE06 single point, with a search for lower states, in our DFT code (64 atoms): 235 s on 8 vCPUs (AMD EPYC).", "HSE06 relaxation, with a search for lower states, in our DFT code, 3 runs (64 to 65 atoms): 91 to 489 s each on 8 vCPUs (AMD EPYC, Intel Xeon).", "HSE06 band edges of the host in our DFT code (16 atoms): 20 s on 16 vCPUs (AMD EPYC).", "HSE06 relaxation of the host's own cell in our DFT code (16 atoms): 105 s on 8 vCPUs (Intel Xeon).", "HSE06 band edges of the host in our DFT code (16 atoms): 64 s on 8 vCPUs (AMD EPYC).", "DD-RSH-CAM single point, with a search for lower states, in our DFT code (64 atoms): 280 s on 8 vCPUs (AMD EPYC).", "DD-RSH-CAM relaxation, with a search for lower states, in our DFT code, 3 runs (64 to 65 atoms): 210 to 1,701 s each on 8 vCPUs (AMD EPYC, Intel Xeon).", "DD-RSH-CAM band edges of the host in our DFT code (16 atoms): 48 s on 16 vCPUs (AMD EPYC).", "DD-RSH-CAM relaxation of the host's own cell in our DFT code (16 atoms): 224 s on 8 vCPUs (Intel Xeon).", "DD-RSH-CAM band edges of the host in our DFT code (16 atoms): 260 s on 8 vCPUs (Intel Xeon).", "HSE06 single point of a reference in our DFT code (1 atoms): 9 s on 8 vCPUs (AMD EPYC).", "r²SCAN single point, with a search for lower states, in our DFT code, 2 runs (64 to 65 atoms): 57 to 164 s each on 8 vCPUs (AMD EPYC, Intel Xeon).", "r²SCAN single point of a reference in our DFT code (1 atoms): 3 s on 8 vCPUs (AMD EPYC)."]}